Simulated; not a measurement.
{"property": "core-level binding energies and their shifts (XPS)", "surface": "amorphous HfO₂ with 6.7 OH per nm²", "species": "tBuOH (tert-butanol), adsorbed whole. Its O is bonded to 1 Hf of the surface.", "structure_from": "r²SCAN+rVV10 in our DFT code relaxed it, after a search with a learned potential. It's the lowest structure found in which the adsorbate stays whole, and its reactions, which may lead lower, weren't searched for. In that functional it lies at -1.22 eV from the clean slab and the free adsorbate.", "series": ["Core levels after adsorption of water and the alcohols, ROH, on amorphous HfO₂ with 6.7 OH per nm², changing the group R", "Core levels after adsorption of tBuOH on hydroxylated amorphous oxides, changing the oxide"], "slab": "The slab was cut from a glass that the learned potential PET-MAD-S 1.6 quenched from the melt, and that r²SCAN+rVV10 relaxed to zero stress. Its lower part is held, and carries three split water molecules. That potential placed the water, and annealed the slab, and r²SCAN+rVV10 then chose among several forms. Here its cell has 64 O, 28 Hf, 24 H and 4 C in all, on 1.19 nm², which makes 0.84 of the added species per nm². This is one patch of 1.2 nm² of one glass, whose sites differ from each other and from other patches'.", "definition": "A binding energy is the energy that takes one electron out of that atom's core shell, with the other electrons relaxed and the nuclei held, as in the main line of an X-ray photoelectron spectrum (XPS). It counts from the clean face's vacuum level, with the substrate's own lines held where they are on the clean face, as spectra are aligned in practice. A measured spectrum counts from the sample's Fermi level, and so lies several eV lower, so it's the distances between the lines here, the substrate's included, that compare with one. A shift is this line less the other, so that a positive one is a higher binding energy. Its initial-state part is the change in the depth of the shell's Kohn–Sham level without a hole, and its final-state part is the rest, which is negative where the hole is better screened. Satellites, multiplets and vibrations are left out.", "method": "Plane-wave PAW DFT in VASP 6.6.1, in r²SCAN, HSE06 and PBEsol, all on that one structure, with a cutoff of 450 eV, real-space projectors, Gaussian smearing of 0.05 eV, the Γ point, and the Coulomb kernel cut off across the vacuum. The PAW files are O, Hf_sv_GW, H and C. Each energy is the difference of two self-consistent total energies, with and without the hole (ΔSCF). The hole is spherical and has no spin, and the rest of the core is frozen. The runs have no spin. The electron leaves the slab. Our own classical correction turns the thin slab, with a hole in every cell, into a thick solid with one hole. It treats the hole as a charge in a layered dielectric (after Komsa and Pasquarello, Phys. Rev. Lett. 110, 095505, 2013), whose permittivity is the slab's own answer to a field in r²SCAN. With a hole the bands' fillings are held, with few or no empty bands, so VASP's warnings of too few bands and of their order are expected. The energy is minimised until a step gains under 3 meV, or for at most 16 steps (twice, if those still gain over 30), in PBEsol from the ground state's orbitals, and then in each other functional from the last one's. That aims at the state which grows out of the ground state, though where the hole pulls an empty level down, electrons can drift into it. Charges are Bader's, from critic2, and count the hole's own. They're only a rough guide to a shift, since a hole makes its atom's basin swell, and the border between two atoms of one element moves easily. So a species' gain of Bader electrons overstates what the hole draws from the slab, most of all where its atom is bonded to the surface. A bond here is a distance within about 0.4 Å of the sum of two covalent radii.", "scale": "The calculation gives only differences, so each functional is made to match one measured line of each element, which no shift depends on: O 1s at 539.9 eV in H2O gas (as given by Ozaki et al., 2016); C 1s at 290.84 eV in CH4 gas (as given by Wang and Chong, 2025); Hf 4f7/2 at 14.2 eV from the Fermi level in hafnium (as given by the X-Ray Data Booklet), with HSE06 made to match r²SCAN on HfCl4 gas instead. ", "known_errors": "Our lab check was on OH, water and small molecules on oxides, half of them on TiO₂. r²SCAN missed 14 measured shifts between two lines of one element in one sample by 0.30 eV on average, or 11% of their mean size (HSE06 by 0.31 eV and PBEsol by 0.29 eV), and by 1.1 at most, and had the right sign in 14 of the 14 of 0.2 eV or more. It missed 4 distances between lines of unlike elements by 0.34 eV on average, or 0.16% (HSE06 by 0.26 eV and PBEsol by 0.53 eV), and by 0.5 at most. That met our own marks. It had no case like this one, with such a species on this sort of substrate, so these values' errors may be larger. A transition metal's own line in a compound is less sure: r²SCAN missed 6 measured shifts of Ti, Cr, Fe and Co between gases by 0.45 eV on average, or 18% (HSE06 by 0.30 eV). The scale of Hf is set in a metallic crystal, and carries over to other materials less well. On such scales r²SCAN's binding energies of gases were off from measurements by -0.1 to +0.1 eV for Sn, -1.2 to -0.3 eV for Ti, -1.1 to -0.3 eV for Cr, +0.3 to +0.4 eV for Fe and +0.2 to +0.9 eV for Co (at most 0.3%), and no other element was tested. A distance between such a line and another element's has that error too, and shifts between like compounds should be surer. On the molecules by which we chose the PAW files, r²SCAN's shifts differed on average from those of all-electron PySCF, whose whole core relaxes, by 0.03 eV for O (2%; 8 molecules; 0.05 eV in the final-state part alone), 0.05 eV for C (1%; 10 molecules; 0.03 eV in the final-state part alone) and 0.04 eV for Hf (2%; 3 molecules; 0.25 eV in the final-state part alone). In tests on a few insulators and semiconductors, a line moved by 0.03 eV on average and 0.16 at most with the holes twice as far apart, at the same coverage (21 holes, in PBEsol); by 0.03 eV on average and 0.10 at most with a thicker slab (9 holes, in PBEsol); by 0.01 eV on average and 0.08 at most with a finer k-mesh (15 holes, in PBEsol); by 0.03 eV on average and 0.13 at most with a cutoff of 600 eV and exact projectors (9 holes, in r²SCAN). Between our thin slabs of one compound, the distance of the substrate's own lines from each other varies by up to about 0.4 eV (0.7 in SrTiO₃). No shift of a surface species from a free molecule was checked against measurements, and such a one also has the error of the face's vacuum level. The lines are for this coverage, and include the field of the species in the other cells. In three PBEsol tests outside metals, a quarter of the coverage moved a line by 0.14 to 0.37 eV, or 14 to 27% of the species' change to the vacuum level. A line also depends on its structure: bonds 0.02 Å shorter moved one molecule's Hf 4f by 0.22 eV.", "substrate": {"about": "Its own lines are of a hole on one atom near the clean slab's middle, which is only 6 Å under its outermost atoms, moved by their initial-state shifts to the mean of that element's atoms there.", "binding_energy_eV": {"Hf 4f7/2": {"r²SCAN": 20.53, "HSE06": 20.5, "PBEsol": 20.19}, "O 1s": {"r²SCAN": 534.35, "HSE06": 534.35, "PBEsol": 534.51}}, "standard_deviation_of_those_atoms'_levels_in_r²SCAN_eV": {"Hf": 0.2, "O": 0.3}, "electronic_permittivity_in_the_slab's_middle_in_r²SCAN": 4.4, "change_of_the_vacuum_level_from_the_clean_face's_in_r²SCAN_eV": -0.42}, "lines": [{"line": "O 1s", "atom": "O1", "which_is": "O in tBuOH, bonded to H and C, and to Hf of the surface", "atoms_like_it_with_itself": 1, "bond_lengths_ang": {"H": [0.97], "C": [1.46], "surface Hf": [2.36]}, "height_over_the_clean_face's_outermost_heavy_atom_ang": -1.5, "binding_energy_eV": {"r²SCAN": 537.97, "HSE06": 537.99, "PBEsol": 537.92}, "shifts": [{"from": "the substrate's own line", "eV": {"r²SCAN": 3.63, "HSE06": 3.64, "PBEsol": 3.41}, "initial-state_part_in_r²SCAN_eV": 2.24, "final-state_part_in_r²SCAN_eV": 1.39}, {"from": "free tBuOH's O bonded to H and C", "eV": {"r²SCAN": -0.3, "HSE06": -0.28, "PBEsol": -0.42}, "initial-state_part_in_r²SCAN_eV": 1.3, "final-state_part_in_r²SCAN_eV": -1.6}], "in_r²SCAN": {"bader_charge_without_and_with_the_hole_e": [-1.24, -0.79], "species'_gain_of_bader_electrons_with_the_hole": 0.14, "correction_for_the_hole's_images_already_included_eV": 2.7}}, {"line": "C 1s", "atom": "C2", "which_is": "C in tBuOH, bonded to O and 3 C", "atoms_like_it_with_itself": 1, "bond_lengths_ang": {"O": [1.46], "C": [1.52, 1.52, 1.52]}, "height_over_the_clean_face's_outermost_heavy_atom_ang": -0.3, "binding_energy_eV": {"r²SCAN": 291.88, "HSE06": 292.0, "PBEsol": 291.88}, "shifts": [{"from": "free tBuOH's C bonded to O and 3 C", "eV": {"r²SCAN": -0.32, "HSE06": -0.28, "PBEsol": -0.43}, "initial-state_part_in_r²SCAN_eV": 0.84, "final-state_part_in_r²SCAN_eV": -1.16}], "in_r²SCAN": {"bader_charge_without_and_with_the_hole_e": [0.48, -0.57], "species'_gain_of_bader_electrons_with_the_hole": 0.11, "correction_for_the_hole's_images_already_included_eV": 2.86}}, {"line": "C 1s", "atom": "C3", "which_is": "C in tBuOH, bonded to 3 H and C", "atoms_like_it_with_itself": 3, "bond_lengths_ang": {"H": [1.09, 1.09, 1.1], "C": [1.52]}, "height_over_the_clean_face's_outermost_heavy_atom_ang": -0.5, "binding_energy_eV": {"r²SCAN": 289.76, "HSE06": 289.8, "PBEsol": 289.68}, "shifts": [{"from": "free tBuOH's C bonded to 3 H and C", "eV": {"r²SCAN": -0.72, "HSE06": -0.69, "PBEsol": -0.83}, "initial-state_part_in_r²SCAN_eV": 0.53, "final-state_part_in_r²SCAN_eV": -1.25}], "in_r²SCAN": {"bader_charge_without_and_with_the_hole_e": [0.02, -1.11], "species'_gain_of_bader_electrons_with_the_hole": 0.09, "range_of_the_like_atoms'_initial-state_shifts_from_this_one_eV": [-0.14, 0.3], "correction_for_the_hole's_images_already_included_eV": 2.81}}, {"line": "Hf 4f7/2", "atom": "Hf4", "which_is": "surface Hf bonded to 6 O, and to O of the species", "atoms_like_it_with_itself": 1, "bond_lengths_ang": {"O": [2.0, 2.07, 2.08, 2.11, 2.22, 2.26], "species O": [2.36]}, "height_over_the_clean_face's_outermost_heavy_atom_ang": -3.3, "binding_energy_eV": {"r²SCAN": 20.82, "HSE06": 20.81, "PBEsol": 20.46}, "shifts": [{"from": "the substrate's own line", "eV": {"r²SCAN": 0.29, "HSE06": 0.31, "PBEsol": 0.27}, "initial-state_part_in_r²SCAN_eV": 0.2, "final-state_part_in_r²SCAN_eV": 0.09}], "in_r²SCAN": {"bader_charge_without_and_with_the_hole_e": [2.64, 2.79], "correction_for_the_hole's_images_already_included_eV": 2.42}}], "agreement_of_the_functionals": {"shifts_whose_sign_they_agree_on": 5, "shifts_whose_sign_they_disagree_on": 0, "their_mean_span": "0.14 eV, or 13% of the shifts' mean size"}, "clean_face's_top_atoms'_binding_energies_in_r²SCAN_eV": ["O bonded to H and 2 Hf, 2.6 Å deep: 535.39", "O bonded to H and 2 Hf, 1.3 Å deep: 536.52", "Hf bonded to 6 O, 3.3 Å deep: 20.79", "O bonded to H and Hf, 1.5 Å deep: 535.20", "Hf bonded to 7 O, 3.3 Å deep: 20.74", "O bonded to 3 Hf, 3.4 Å deep: 534.43", "O bonded to 4 Hf, 3.5 Å deep: 533.94", "O bonded to 4 Hf, 3.2 Å deep: 534.44"], "structure": {"about": "In Å, with z along the outward normal. The atoms with lines are numbered, and the rest of the species and the slab's nearest atoms follow.", "cell_ang": [[11.045, 0.0, 0.0], [-0.301, 10.819, 0.0], [0.0, 0.0, 25.0]], "atoms": ["O1 0.00 0.00 0.00", "C2 0.76 0.00 1.24", "C3 2.13 0.60 0.96", "Hf4 -0.49 -1.50 -1.76", "C 0.86 -1.46 1.66", "C -0.01 0.82 2.25", "H 1.37 -1.53 2.62", "H 1.44 -2.02 0.92", "H -0.13 -1.90 1.75", "H 2.66 0.00 0.22", "H 2.04 1.62 0.59", "H 2.74 0.62 1.87", "H -0.18 1.84 1.88", "H -0.98 0.35 2.45", "H 0.53 0.89 3.20", "H -0.08 0.90 -0.35", "O -1.44 -2.01 -3.45", "O 0.43 0.06 -2.78", "O 1.53 -1.96 -1.60", "O -2.02 -1.89 -0.36", "O -1.89 0.23 -1.91", "O -0.18 -3.71 -2.12", "H -2.90 1.17 1.45", "H 4.31 2.53 0.63", "O 4.18 -0.43 -1.91", "H -2.14 -2.83 -0.15", "O -0.13 3.00 -2.13", "O 3.36 3.39 -1.16", "O 4.97 1.94 0.27", "H -2.78 3.53 2.02", "O -3.37 1.15 0.61", "Hf -0.95 1.47 -3.39", "Hf 4.48 1.67 -1.82", "Hf 2.36 -0.59 -3.01", "H -5.64 -1.76 0.45", "O 2.54 1.50 -2.75", "Hf -3.50 -0.35 -0.91", "Hf -0.75 -3.76 -4.22", "Hf 2.03 -3.88 -2.24", "Hf 1.80 3.49 -2.41"]}, "run_times": ["the ground state of a slab in VASP, in PBEsol and then r²SCAN and then HSE06, with its answer to a field (120 atoms): 1,551 s on 16 vCPUs (Intel Xeon).", "a core hole of a slab in VASP, in PBEsol and then r²SCAN and then HSE06, 4 runs (120 atoms): 1,147 to 2,427 s each on 16 vCPUs (AMD EPYC)."]}